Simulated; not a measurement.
{"formula": "ErH3", "space_group": "P-3c1", "property": "Seebeck coefficient against doping and temperature", "of": {"carriers": "holes"}, "method": {"name": "Boltzmann equation at a constant relaxation time, on HSE06's bands without spin–orbit coupling, as our own script fitted them to its levels and r²SCAN's", "program": "Our DFT code and BoltzTraP2 26.3.1", "known_error": "In our tests on five undoped semimetals at 300 K, it had the wrong sign in two, and missed the measured coefficients by 8 to 79 μV/K, while it gave another, Fe₂VAl, a false gap of about 1 eV. In later tests with our DFT code on ScAs and WSi₂, whose bands overlap by over 1 eV, it had the right signs, and missed their small coefficients by up to 7 μV/K. In our tests on 16 doped crystals with gaps under 1 eV in r²SCAN, it missed 66 measured coefficients by 20 μV/K in the median, and nine in ten by under 70. Those tests were with spin–orbit coupling."}, "notes": ["BoltzTraP2 interpolated the bands from 76 k-points that symmetry leaves distinct, and misses further points near the edges by about 2 meV.", "The undoped values hang on the gap, and the coefficient above all on the assumption that electrons and holes have the same relaxation time.", "Each mass is that of one parabolic band with as many holes and the same conductivity or Seebeck coefficient. Those are of the holes alone, and count the undoped crystal's own among them.", "The values without an axis are for grains of all orientations side by side.", "While one sign of carrier conducts, the coefficient depends on how the relaxation time changes with energy, and not on its length. The second set of values has scattering in proportion to the density of states, which in doped crystals missed measurements by more, nearly always falling short, and sometimes had the wrong sign.", "The highest power factor is sought among the dopings of 10¹⁷ to 10²¹ per cm³ that give the coefficient the carriers' own sign, and leave the Fermi level within 0.5 eV of the gap.", "Doping only moves the Fermi level in the static crystal's bands, which is crude at 10²¹ per cm³. Phonon drag and polarons are left out, and whether the crystal can be so doped or so heated isn't calculated.", "The remaining notes are on the crystal's structure and ground state.", "Er is calculated as trivalent, with its 4f electrons held in the core, so their moment and levels are left out. Its PAW file is pslibrary's, regenerated with an added f projector that was set by agreement with VASP."], "caution": "Some of these results are doubtful; see the notes after them.", "structure": {"cell": {"a": 6.219, "c": 6.497}, "sites": [["Er", "6f", 0.3375, 0, 0.25], ["H", "2a", 0, 0, 0.25], ["H", "4d", "1/3", "2/3", 0.1876], ["H", "12g", 0.0321, 0.3529, 0.9095]], "relaxed_in": "r²SCAN", "starting_structure": "a calculated one from the Materials Project"}, "values": {"net_doping_per_cm3": [1e+18, 1e+19, 1e+20, 1e+21], "seebeck_coefficient_microvolt_per_K": {"300 K": [286, 165, 47, null], "600 K": [59, 192, 89, null], "900 K": [31, 112, 122, null]}, "seebeck_coefficient_with_scattering_by_density_of_states_microvolt_per_K": {"300 K": [260, 128, 29, null], "600 K": [85, 161, 58, null], "900 K": [57, 108, 83, null]}, "seebeck_coefficient_by_axis_microvolt_per_K": {"a": {"300 K": [283, 165, 47, null], "600 K": [47, 189, 90, null], "900 K": [20, 105, 124, null]}, "c": {"300 K": [292, 164, 46, null], "600 K": [82, 197, 88, null], "900 K": [51, 127, 120, null]}}, "conductivity_over_relaxation_time_1e18_per_ohm_m_s": {"300 K": [0.099, 0.85, 8.2, null], "600 K": [0.54, 0.99, 8.1, null], "900 K": [1.5, 1.7, 8.0, null]}, "conductivity_over_relaxation_time_by_axis_1e18_per_ohm_m_s": {"a": {"300 K": [0.095, 0.82, 7.9, null], "600 K": [0.54, 0.95, 7.9, null], "900 K": [1.5, 1.7, 7.8, null]}, "c": {"300 K": [0.11, 0.92, 8.7, null], "600 K": [0.55, 1.0, 8.6, null], "900 K": [1.5, 1.8, 8.5, null]}}, "undoped_seebeck_coefficient_microvolt_per_K": {"300 K": 33, "600 K": 23, "900 K": 20}, "undoped_seebeck_coefficient_with_scattering_by_density_of_states_microvolt_per_K": {"300 K": 86, "600 K": 59, "900 K": 50}, "undoped_seebeck_coefficient_by_axis_microvolt_per_K": {"a": {"300 K": 15, "600 K": 10, "900 K": 9}, "c": {"300 K": 67, "600 K": 47, "900 K": 41}}, "undoped_conductivity_over_relaxation_time_1e18_per_ohm_m_s": {"300 K": 0.049, "600 K": 0.53, "900 K": 1.5}, "undoped_conductivity_over_relaxation_time_by_axis_1e18_per_ohm_m_s": {"a": {"300 K": 0.048, "600 K": 0.53, "900 K": 1.5}, "c": {"300 K": 0.05, "600 K": 0.54, "900 K": 1.5}}, "undoped_carriers_of_each_sign_per_cm3": {"300 K": 3.1e+17, "600 K": 3.5e+18, "900 K": 1e+19}, "fermi_level_below_the_valence_band_top_eV": {"300 K": [-0.04, 0.04, 0.23, null], "600 K": [-0.06, 0.0, 0.22, null], "900 K": [-0.06, -0.02, 0.2, null]}, "conductivity_mass_in_electron_masses": {"300 K": [0.33, 0.33, 0.34, null], "600 K": [0.34, 0.34, 0.35, null], "900 K": [0.34, 0.34, 0.35, null]}, "seebeck_mass_in_electron_masses": {"300 K": [0.33, 0.33, 0.34, null], "600 K": [0.33, 0.33, 0.34, null], "900 K": [0.33, 0.33, 0.34, null]}, "highest_power_factor_over_relaxation_time_1e10_W_per_m_K2_s": {"300 K": 2.4, "600 K": 6.7, "900 K": 12}, "doping_at_that_power_factor_per_cm3": {"300 K": 2e+19, "600 K": 6e+19, "900 K": 1e+20}, "seebeck_coefficient_at_that_power_factor_microvolt_per_K": {"300 K": 128, "600 K": 120, "900 K": 114}, "gap_of_these_bands_eV": 0.15}, "ground_state": {"method": "r²SCAN", "program": "our DFT code", "energy_above_hull_meV_per_atom": 0, "magnetic_order_without_4f_moments": "none"}, "notes_on_the_results": {"notes": ["The bands are r²SCAN's, corrected by a fit to HSE06's own levels at 79 k-points. Near the edges the fit misses a point that is left out of it by about 6 meV, on average.", "The bands have a gap of 0.15 eV, against next to no gap or overlap in r²SCAN. The 4f electrons of Er are held in the core. That leaves out their moments, which would scatter the carriers, and their levels, which may lie in the gap and trap them.", "Within 0.3 eV of their top, the valence bands have maxima at Γ (one valley).", "These bands leave out spin–orbit coupling, which our DFT code can't give with the PAW files that we made to hold 4f in the core. It would change the coefficient wherever it splits or moves a band's edge. In VASP's r²SCAN, the bands have next to no gap or overlap with it, and a gap or overlap of under 0.05 eV without.", "If the real crystal has a gap, even HSE06 may leave it too narrow or closed, since the structure was relaxed without one, which can move the bonds that set it.", "The undoped crystal's own electrons and holes change the coefficient by 10 μV/K or more up to 10¹⁸ per cm³ at 300 K, up to 10¹⁹ at 600 K and up to 10¹⁹ at 900 K, and the second set's often at heavier doping and lower temperature too. Those values hang on the gap, and on giving electrons and holes the same relaxation time.", "A null Seebeck coefficient at one doping is where the Fermi level would lie over 0.5 eV beyond the gap, which wasn't calculated.", "The remaining notes are on the crystal's structure and ground state.", "The ground state's bands, in r²SCAN, touch or overlap only slightly, and that functional can close a real gap."]}, "run_times": {"this_property": ["Our DFT code, r²SCAN single point with band energies, 3 runs (24 atoms, 5×5×5 k-mesh): from 6 s (bands at 27 k-points) to 13 s (bands at 51 k-points) on 16 vCPUs, summing to 27 s.", "Our DFT code, r²SCAN single point with band energies, 2 runs (24 atoms, 5×5×5 k-mesh): 17 s (bands at 15 k-points) and 19 s (bands at 12 k-points) on 4 vCPUs (Intel Xeon).", "Gaussian-process model of a hybrid's correction to the bands, 4 runs: 1 to 2 s each on 4 vCPUs (AMD EPYC), summing to 6 s.", "Our DFT code, HSE06 single point with band energies, 3 runs (24 atoms, 48 k-points, light settings): from 8.4 min (bands at 19 k-points) to 11 min (bands at 28 k-points) on 16 vCPUs (Intel Xeon), summing to 31 min.", "BoltzTraP2, band interpolation and Boltzmann transport (24 atoms, 3 bands, 76 irreducible k-points): 3 s on 4 vCPUs (AMD EPYC).", "BoltzTraP2, band interpolation and search for valleys (24 atoms, 3 bands, 76 irreducible k-points): 3 s on 4 vCPUs (AMD EPYC).", "Together these used 8.4 vCPU-hours."]}}